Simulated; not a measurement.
{"formula": "YCoAl", "space_group": "P-62m", "property": "plasma frequency and Fermi velocity", "method": {"name": "r²SCAN", "program": "The DFT code and BoltzTraP2 26.3.1", "known_error": "In our tests on 28 metals, its plasma frequencies missed the measured ones by 13% in the median and were mostly too high, most of all in the magnets Fe and FeSn, at 1.7 and 2.6 times the measured."}, "notes": ["BoltzTraP2 interpolated the bands from 780 irreducible k-points. The sums over the Fermi surface are at 300 K, without spin–orbit coupling, averaged over magnetic domains. The plasma frequency is Drude's, unscreened. All electrons are taken to have one mean free path λ, which isn't calculated. Correlations that make electrons heavier are left out.", "These are the figures of the magnetic order that is given, and can change much with that order.", "The remaining notes are on the crystal's structure and ground state.", "r²SCAN puts the magnetic metals Cr, Fe and Co too low in energy beside many of their compounds, so one that has been made can seem unstable, most of all where that element is among its competing phases.", "r²SCAN can give a metal moments that are too large, or that the real one lacks, and can choose the wrong order."], "caution": "The crystal's structure or ground state is in some doubt; see the notes after the results.", "structure": {"cell": {"a": 6.982, "c": 3.864}, "sites": [["Y", "3f", 0.4136, 0, 0], ["Co", "1a", 0, 0, 0], ["Co", "2d", "1/3", "2/3", 0.5], ["Al", "3g", 0.7678, 0, 0.5]], "relaxed_in": "r²SCAN", "starting_structure": "a calculated one from the Alexandria database"}, "values": {"plasma_frequency_eV": 2.14, "rms_fermi_velocity_1e5_m_per_s": 2.3, "resistivity_times_mean_free_path_1e-16_ohm_m2": 27.0, "lowest_plasma_frequency_eV": 1.45, "highest_plasma_frequency_eV": 3.09, "resistivity_times_mean_free_path_along_best_axis_1e-16_ohm_m2": 14.0, "resistivity_times_mean_free_path_along_worst_axis_1e-16_ohm_m2": 50.3}, "ground_state": {"method": "r²SCAN", "program": "dft", "energy_above_hull_meV_per_atom": 53, "magnetic_order": "antiferromagnetic"}, "notes_on_the_results": {"notes": ["The plasma frequency is 1.45 eV in the ab plane and 3.09 along c, with a root mean square of 2.14. On their own k-mesh, these sums have 0.60 states per eV and atom at the Fermi level.", "The resistivity times λ is 50.3 × 10⁻¹⁶ Ω m² in the ab plane and 14.0 along c, with a harmonic mean of 27.0.", "The remaining notes are on the crystal's structure and ground state.", "Another structure of this formula, one built by analogy with a form of YCoGa, in space group Pnma, lies 48 meV per atom below the crystal.", "In its magnetic order, a distortion strains the crystal by up to 0.7% and shifts atoms by up to 0.02 Å, which is averaged out in the structure that is given."]}, "run_times": {"this_property": ["r²SCAN single point with band energies, 8 runs (18 atoms, 384 k-points, spin-polarised): from 68 s (bands at 120 k-points) to 3.6 min (bands at 54 k-points) on 16 vCPUs, summing to 17 min.", "BoltzTraP2, band interpolation and Boltzmann transport, 4 runs (18 atoms, 24 bands): from 6 s (54 irreducible k-points) to 11 s (780 irreducible k-points) on 4 vCPUs (AMD EPYC), summing to 30 s.", "Together these used 4.5 vCPU-hours."]}}